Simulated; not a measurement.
{"formula": "Sc2TiIn", "space_group": "Cmcm", "property": "relaxed structure and formation energy", "method": {"name": "r²SCAN", "program": "dft", "known_error": "On alloys and other crystals with few anions or none in our tests, it missed measured formation enthalpies by 0.05 eV per atom and volumes by 1.5% on average. Its competing phases and elements may have used any of our builds. Put on one zero, their energies agreed within 0.13 meV per atom in nine of ten, but about one magnetic run in fifty ended in another state."}, "notes": ["The hull is built from a list of measured and predicted phases of these elements, in the same method. Most of those were relaxed by a learned potential and then loosely by DFT, which in a few left the potential's cell as it was.", "In our tests the cohesive energies of 22 transition metals missed by 0.4 eV per atom on average, and a compound carries its elements' errors in proportion.", "The states at the Fermi level are averaged over about 0.1 eV.", "The formation energy is relative to hcp Sc (ferromagnetic in r²SCAN, unlike the real metal; the moments lower that metal by about 40 meV per Sc atom), ω-Ti (lower in r²SCAN than its usual form) and tetragonal In.", "Our list of phases has no other structure of this formula, so none was compared.", "r²SCAN can give a metal moments that are too large, or that the real one lacks, and can choose the wrong order."], "values": {"formation_energy_eV_per_atom": -0.333, "energy_above_hull_meV_per_atom": 24, "cohesive_energy_eV_per_atom": 4.12, "band_gap_eV": 0.0, "states_at_fermi_level_per_eV_per_atom": 0.55, "unenhanced_sommerfeld_coefficient_mJ_per_K2_per_mol_of_atoms": 1.3, "density_g_per_cm3": 4.81, "volume_Å3_per_atom": 21.8, "magnetic_order": "antiferromagnetic", "kind_of_order_is_decided_in_this_method": true, "net_moment_μB_per_formula_unit": 0.0, "dimensions_of_bonding": 3, "is_polar": false, "nearest_neighbours_Å": {"Sc–In": 2.99, "Sc–Ti": 3.02}, "neighbours": {"Sc": "4 In (1 at 2.99, 2 at 3.07 and 1 at 3.19 Å), 4 Ti (1 at 3.02, 2 at 3.06 and 1 at 3.17 Å) and 4 Sc (1 at 3.27, 2 at 3.29 and 1 at 3.35 Å) [anticuboctahedron]", "Ti": "8 Sc (2 at 3.02, 4 at 3.06 and 2 at 3.17 Å) and 4 In (2 at 3.27 and 2 at 3.32 Å) [anticuboctahedron]", "In": "8 Sc (2 at 2.99, 4 at 3.07 and 2 at 3.19 Å) and 4 Ti (2 at 3.27 and 2 at 3.32 Å) [anticuboctahedron]"}, "shortest_distances_of_other_pairs_Å": {"Ti–Ti": 3.86}, "lowest_mixture_of_other_formulas": [{"formula": "Sc2In", "space_group": "P6_3/mmc", "share_of_atoms": 0.75, "formation_energy_eV_per_atom": -0.477, "structure_is_from": "the Materials Project"}, {"formula": "Ti", "share_of_atoms": 0.25}], "energy_above_that_mixture_meV_per_atom": 24}, "structure": {"cell": {"a": 6.617, "b": 10.444, "c": 5.049}, "sites": [["Sc", "8g", 0.2528, 0.1008, 0.25], ["Ti", "4c", 0, 0.8603, 0.25], ["In", "4c", 0, 0.3386, 0.25]], "relaxed_in": "r²SCAN", "before_relaxation": {"source": "a calculated one from the Open Quantum Materials Database", "space_group": "Cmcm", "cell": {"a": 6.448, "b": 10.556, "c": 5.041}, "sites": [["Sc", "8g", 0.2498, 0.0952, 0.25], ["Ti", "4c", 0, 0.8478, 0.25], ["In", "4c", 0, 0.3377, 0.25]]}}, "notes_on_the_results": {"notes": ["DFT reaches this structure both by itself and after a learned potential has taken the relaxation's first steps. No distortion of lower symmetry was looked for, except any that an order of spins or orbitals brings, so the crystal may be unstable against one."]}, "run_times": {"relaxation_and_ground_state": ["The learned potential PET-MAD, first guess at the structure, which DFT may not use (8 atoms): 9 s on 4 vCPUs (Intel Xeon).", "r²SCAN single point, 8 runs (8 atoms): from 9 s (192 k-points, light settings) to 79 s (192 k-points, spin-polarised, light settings) on 4 vCPUs, summing to 5.6 min.", "r²SCAN single point, 9 runs (spin-polarised): from 9 s (16 atoms, 96 k-points, light settings) to 27 s (16 atoms, 126 k-points, light settings) on 16 vCPUs (AMD EPYC), summing to 2.2 min.", "r²SCAN relaxation, 3 runs (spin-polarised): from 12 s (8 atoms, 90 k-points, 4 steps) to 22 s (16 atoms, 108 k-points, 5 steps) on 16 vCPUs (AMD EPYC), summing to 52 s.", "r²SCAN single point with band energies (16 atoms, 256 k-points, bands at 137 k-points, spin-polarised): 51 s on 16 vCPUs (AMD EPYC).", "Together these used 86 vCPU-minutes."]}}